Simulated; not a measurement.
{"formula": "Sr2TiO(PO4)2", "space_group": "Cc", "property": "point defect", "of": {"defect": "O vacancy", "site": ["O", "4a", 0.0017, 0.2075, 0.0037]}, "method": {"name": "DD-RSH-CAM supercell at one k-point, with the atoms held where r²SCAN left them after a search in PBEsol, and corrected for its size", "program": "Our DFT code for the hybrid's energies, with VASP 6.6.1 for the search and the defect's orbitals, our DFT code for the band gap and the permittivities, and pydefect 0.10.1 for the correction", "known_error": "Seven anion vacancies' levels were 0.2 eV from measured ones on average. Those checks against measurement, and any on this hybrid's levels in the notes, took its energies from VASP, and weren't repeated with our DFT code's, which are used here."}, "notes": ["Charges from +2 to 0 were calculated, in a supercell of 84 atoms whose images lie 9.8 Å apart. There, at one mean-value k-point, away from Γ, VASP relaxed seven defect structures with PBEsol, and then, with r²SCAN, the best at each charge that the defect held. A relaxation stops, often at its first step in the second functional, once it is predicted to gain under 4 meV more in the first or 8 meV in the second, and that gain is counted. One that runs out of steps may have up to 50 meV left. The size correction (after Kumagai and Oba) uses a static permittivity of 12 to 22 by axis. Of three sites it is on the one that is lowest at a charge of +2, by 1.15 and 1.63 eV in PBEsol. Its other charges were started only there, and on another site its levels may differ. Of the nine sites that O has, only three were calculated.", "The remaining notes are on the crystal's structure and ground state.", "In a wide-gap oxide of Ti, V, Nb, Ta, Mo or W, the gap in r²SCAN is typically 0 to 15% below the measured edge of absorption, by our tests."], "caution": "Some of these results are doubtful; see the notes after them.", "values": {"host_band_gap_eV": 6.55, "stable_charges": [2, 1, 0], "further_charges_may_be_stable": true, "transition_levels": [{"charges": "+2/+1", "above_valence_band_eV": 4.34, "below_conduction_band_eV": 2.21}, {"charges": "+1/0", "above_valence_band_eV": null, "below_conduction_band_eV": null}]}, "structure": {"cell": {"a": 7.376, "b": 15.866, "c": 6.767, "beta": 120.54}, "sites": [["Sr", "4a", -0.0018, 0.0444, -0.0021], ["Sr", "4a", 0, 0.3758, 0.5], ["Ti", "4a", 0.2342, 0.2474, 0.2357], ["P", "4a", -0.0007, 0.1626, 0.5003], ["P", "4a", -0.0006, 0.4236, 0.0001], ["O", "4a", 0.0017, 0.2075, 0.0037], ["O", "4a", 0.11, 0.1068, 0.7135], ["O", "4a", 0.1219, 0.3643, 0.214], ["O", "4a", 0.1563, 0.2224, 0.4769], ["O", "4a", 0.1628, 0.4769, 0.9858], ["O", "4a", 0.3371, 0.0233, 0.5168], ["O", "4a", 0.3433, 0.2771, 0.0221], ["O", "4a", 0.3774, 0.1349, 0.2853], ["O", "4a", 0.3889, 0.3935, 0.7876]], "relaxed_in": "r²SCAN", "starting_structure": "a calculated one from the Materials Project"}, "ground_state": {"method": "r²SCAN", "program": "our DFT code", "energy_above_hull_meV_per_atom": 0, "magnetic_order": "none"}, "notes_on_the_results": {"notes": ["VASP then ran DD-RSH-CAM on two of the defect's structures and on the perfect cell, with the atoms held. Those are the states that were stable in r²SCAN or might become so, and the hybrid hasn't tested any other charge. The valence-band top is the perfect cell's highest level, moved by r²SCAN's step from its k-point to the true top, and the gap of 6.6 eV is DD-RSH-CAM's by our DFT code. DD-RSH-CAM's share of exact exchange falls from 100% at short range to 29% at long range, which is the inverse of the crystal's electronic permittivity, and is half way between at 0.3 Å. Where a band edge is made of d levels whose shell isn't full, DD-RSH-CAM's gap can be far too wide: by 1 to 3 eV in the monoxides from MnO to NiO (Liu et al., 2020, J. Phys.: Condens. Matter 32, 015502). In our tests it is 0.7 eV too wide in TiO₂, whose shell is empty, and in LiCoO₂, whose cobalt has no moment, it is 6.5 eV where HSE06 gives 4.2. Our DFT code then ran each of VASP's DD-RSH-CAM supercells again, with its own PAW files, starting from VASP's spins, and sought no other spin. The hybrid's energies and forces, the potentials for its size corrections and the perfect cell's levels are all our DFT code's. VASP's runs give only the shapes and heights of the defect's orbitals, which decide whether a state counts, and the atoms' shares of the spin.", "As the Fermi level rises through the gap, the defect's charge goes from +2 to +1, then 0. (+2/+1) lies 4.34 eV above the valence-band top and 2.21 eV below the conduction-band bottom. (+1/0) isn't settled: at a charge of 0, a further electron may well be held like the one before it, but this method can't show by how much. It isn't known whether the defect can turn negative.", "Counting from the valence-band top, the study from r²SCAN's energies, in HSE06's gap of 4.5 eV, has (+2/+1) at 3.33 eV; (+1/0) not settled. That puts (+2/+1) 1.21 eV below HSE06's conduction-band bottom. That study's energy at a charge of +1 isn't plain r²SCAN's, whose self-interaction tends to spread a carrier. The trapped electron's energy is taken from its orbital, as calculated in the same structure without that carrier.", "At a charge of +2, its 2 nearest Ti (at first 1.75 to 2.01 Å away) move about 0.3 Å outwards. At a charge of +1, with one unpaired electron and 95% of the atoms' spin on one Ti, its 2 nearest Ti (at first 1.75 to 2.01 Å away) move about 0.3 Å outwards.", "At a charge of +2, DD-RSH-CAM leaves a force of 1.9 eV/Å, net of any in the perfect cell, on an atom, so that state might gain up to some tenths of an eV by relaxing. With self-interaction taken out, the study in r²SCAN traps an electron 1.21 eV from the conduction-band bottom, at a charge of +1. Methods can differ by half an eV or more on such a carrier, even on one structure."]}, "run_times": {"this_property": ["Our DFT code, r²SCAN DFPT permittivity and Born charges with their ground state (28 atoms, 36 k-points, further k-points of its own for the field's response): 57 s on 16 vCPUs (Intel Xeon).", "Our DFT code, RPA@r²SCAN dielectric matrix at one q-point with its ground state (28 atoms, 3 k-points, 1,423 empty bands, 150 eV screening cutoff): 37 s on 16 vCPUs (AMD EPYC).", "Our DFT code, DD-RSH-CAM single point (28 atoms, 20 k-points): 2.5 min on 16 vCPUs (Intel Xeon).", "Our DFT code, DD-RSH-CAM's screened stand-in single point with band energies (28 atoms, 20 k-points, bands at 1 k-point): 2.6 min on 16 vCPUs (Intel Xeon).", "Our DFT code, r²SCAN single point (28 atoms, 36 k-points): 34 s on 4 vCPUs (Intel Xeon).", "Our DFT code, r²SCAN single point (28 atoms, 120 k-points): 10 s on 16 vCPUs (AMD EPYC).", "Our DFT code, HSE06 single point with band energies (28 atoms, 20 k-points, bands at 1 k-point): 56 s on 16 vCPUs (AMD EPYC).", "Our DFT code, r²SCAN single point with band energies (28 atoms, 60 k-points, bands at 4 k-points): 17 s on 16 vCPUs (Intel Xeon).", "Our DFT code, r²SCAN DFPT Γ-point phonons, permittivity and Born charges with their ground state (28 atoms, 36 k-points, further k-points of its own for the field's response): 4.5 min on 16 vCPUs (Intel Xeon).", "pydefect, finite-size charge corrections, 14 runs: 2 to 4 s each on 4 vCPUs, summing to 40 s.", "Our DFT code, DD-RSH-CAM single point of a supercell, 3 runs (1 k-point): from 2.8 min (84 atoms) to 33 min (83 atoms, spin-polarised) on 4 vCPUs (Intel Xeon), summing to 44 min.", "Its runs, timed or not, include those on the perfect crystal, and the semilocal search for the defect's structures."]}}